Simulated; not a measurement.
{"material": "amorphous In₀.₈Y₀.₂O₁.₅ on GaN", "family": "amorphous insulators on GaN and silicon carbide", "design": {"channel": "GaN", "host": "In", "guest": "Y", "share": 0.2, "nitrogen": 0}, "what": "one cell of amorphous In₀.₈Y₀.₂O₁.₅", "formula": "In37Y9O69", "method": "Quenched from the melt with the learned potential PET-MAD, which also gave the vibrations, and relaxed with its cell in r²SCAN (our DFT code). The gap with vibrations is from one snapshot, so its difference from the gap at rest is noisy. A gap is at Γ. It passes over one filled level for every 20 anions, and up to as many empty ones that are spread over fewer than ten atoms. The optical permittivity is from r²SCAN in VASP.", "check_against_measurements": {"summary": "Barriers for holes were compared with 18 photoemission values from three groups, mostly of simple oxides on GaN. A change of insulator within one group's values was 0.63 eV off, against 1.03 eV for predicting no change, but among the metal oxides alone it was hardly better than predicting no change. Barriers for electrons failed the same check (1.6 eV off, no better than no change), and oxynitrides, the interface's own dipole and the other properties are unchecked.", "properties": {"barrier for holes": {"bar": "missed, with an error in a change of 0.63 eV, where 0.5 was allowed and predicting no change gives 1.03", "least_change_taken_as_resolved": "0.65 eV"}}, "failed": {"barrier for electrons": "an error in a change of 1.63 eV, against a bar of 0.50 and 1.60 for predicting no change"}}, "known_limit": "Against 12 measured cases on GaN and SiC, ten of this method's conduction edges were within about 0.8 eV, as often high as low. MgO's was about 3 eV too low, and that of an oxide of Al and Ti 1.5 eV too high. So a change in the barrier for electrons between insulators was no better than predicting none.", "caveats": ["By our own rule, a cell is partly crystallised if its cations' strongest Bragg peak is over half a perfect crystal's. Glassy ones have 0.15 to 0.4 of it, and some lie between.", "The hybrid's gaps of these glasses can miss those of real films by about 2 eV either way. Silica's is 9.9 eV against a measured 8.9 (Afanas'ev and Stesmans, 2000), and MgO's barriers on GaN are 2.3 eV for holes and 0.1 for electrons, against a measured 1.2 and 2.8 (Supardan and colleagues, 2019)."], "quench_ps": 14.1, "partly_crystallised": false, "density_g_cm3": 6.323, "optical_permittivity_zz": 4.31, "gap_ev": {"r2scan": 1.611, "hse06": 2.549, "dielectric_dependent_pbe0": 3.111, "dielectric_dependent_pbe0_with_vibrations": 2.955}, "cations": {"In": {"anions_around": 5.243, "median_bond_angstrom": 2.152}, "Y": {"anions_around": 6.778, "median_bond_angstrom": 2.343}}, "largest_force_left_ev_angstrom": 0.044, "structure_from_learned_potential": {"lattice_angstrom": [[11.744, 0.0, 0.0], [0.0, 11.744, 0.0], [0.0, 0.0, 11.744]], "sites_fractional": [["Y", 0.8894, 0.2074, 0.8755], ["In", 0.3837, 0.8876, 0.9322], ["In", 0.2268, 0.137, 0.8136], ["In", 0.9874, 0.0267, 0.3538], ["In", 0.632, 0.679, 0.9548], ["O", 0.4995, 0.9125, 0.7859], ["O", 0.2034, 0.0803, 0.6303], ["O", 0.1124, 0.0522, 0.2211], ["In", 0.0724, 0.8086, 0.0964], ["Y", 0.455, 0.7304, 0.6982], ["O", 0.5989, 0.8439, 0.3479], ["O", 0.9755, 0.5741, 0.328], ["In", 0.6515, 0.4051, 0.2995], ["O", 0.6985, 0.0079, 0.1366], ["O", 0.1455, 0.7383, 0.2416], ["O", 0.5424, 0.2617, 0.9542], ["O", 0.3485, 0.1709, 0.2286], ["O", 0.4804, 0.6194, 0.207], ["O", 0.6159, 0.0915, 0.681], ["In", 0.0406, 0.1947, 0.151], ["O", 0.2182, 0.3989, 0.5799], ["In", 0.6911, 0.4007, 0.9956], ["In", 0.8036, 0.6238, 0.1744], ["In", 0.441, 0.8872, 0.4238], ["O", 0.8879, 0.6756, 0.7657], ["O", 0.8964, 0.7155, 0.521], ["Y", 0.568, 0.4897, 0.5907], ["O", 0.3404, 0.7337, 0.8411], ["O", 0.372, 0.8724, 0.5932], ["In", 0.8116, 0.3722, 0.676], ["O", 0.7629, 0.0503, 0.896], ["In", 0.4398, 0.032, 0.6609], ["In", 0.7382, 0.1653, 0.2299], ["O", 0.3248, 0.3753, 0.1171], ["O", 0.8033, 0.373, 0.3892], ["O", 0.3796, 0.5692, 0.6232], ["O", 0.4675, 0.0405, 0.037], ["In", 0.0782, 0.921, 0.8664], ["O", 0.6574, 0.1216, 0.3866], ["In", 0.5683, 0.2531, 0.7641], ["O", 0.5388, 0.4742, 0.4082], ["In", 0.0222, 0.7029, 0.6625], ["O", 0.4313, 0.0556, 0.4798], ["In", 0.0715, 0.4161, 0.6865], ["In", 0.5543, 0.6524, 0.3672], ["O", 0.3764, 0.7206, 0.3964], ["O", 0.7643, 0.2307, 0.059], ["O", 0.307, 0.4721, 0.9011], ["O", 0.5739, 0.2592, 0.2237], ["In", 0.41, 0.2214, 0.0628], ["In", 0.7303, 0.1473, 0.5484], ["O", 0.6593, 0.3071, 0.5975], ["O", 0.9763, 0.939, 0.0216], ["O", 0.7366, 0.4602, 0.1628], ["O", 0.0536, 0.8789, 0.692], ["O", 0.9382, 0.3968, 0.8029], ["In", 0.573, 0.8792, 0.1684], ["Y", 0.9994, 0.0656, 0.6196], ["O", 0.2456, 0.8793, 0.07], ["O", 0.0345, 0.0888, 0.8101], ["O", 0.9105, 0.1733, 0.2757], ["O", 0.1556, 0.7097, 0.5364], ["O", 0.2491, 0.1834, 0.9925], ["O", 0.1134, 0.5755, 0.7562], ["O", 0.0884, 0.9299, 0.4627], ["Y", 0.769, 0.8478, 0.4417], ["O", 0.8669, 0.1922, 0.6694], ["O", 0.2415, 0.5186, 0.3254], ["In", 0.7393, 0.6959, 0.6764], ["In", 0.3256, 0.4248, 0.7306], ["In", 0.1781, 0.3522, 0.9664], ["O", 0.2628, 0.6219, 0.0807], ["O", 0.4941, 0.4043, 0.733], ["O", 0.4884, 0.7882, 0.04], ["O", 0.0194, 0.2608, 0.9986], ["O", 0.6005, 0.6535, 0.777], ["O", 0.5568, 0.5177, 0.9819], ["In", 0.2341, 0.2229, 0.5325], ["In", 0.4839, 0.1722, 0.3577], ["In", 0.2778, 0.5851, 0.4823], ["In", 0.8055, 0.9005, 0.0228], ["O", 0.7269, 0.8197, 0.8884], ["O", 0.7784, 0.5639, 0.9724], ["O", 0.8577, 0.0259, 0.4917], ["Y", 0.1009, 0.5483, 0.1895], ["O", 0.4034, 0.9189, 0.25], ["O", 0.7382, 0.6444, 0.3444], ["O", 0.9078, 0.8703, 0.3126], ["O", 0.0809, 0.7485, 0.9224], ["O", 0.0876, 0.4951, 0.0072], ["O", 0.3601, 0.285, 0.428], ["O", 0.5833, 0.6846, 0.5457], ["In", 0.6778, 0.9455, 0.7739], ["In", 0.8493, 0.5452, 0.4525], ["In", 0.4105, 0.5231, 0.0651], ["In", 0.2773, 0.3483, 0.2861], ["O", 0.9586, 0.4192, 0.5484], ["O", 0.9601, 0.6636, 0.1024], ["O", 0.2508, 0.9639, 0.8367], ["O", 0.1826, 0.3096, 0.7867], ["O", 0.7275, 0.3143, 0.835], ["O", 0.7284, 0.8673, 0.6257], ["O", 0.0952, 0.3383, 0.254], ["In", 0.2159, 0.6291, 0.9037], ["In", 0.6336, 0.1152, 0.0002], ["O", 0.7151, 0.769, 0.1139], ["O", 0.3929, 0.1809, 0.739], ["In", 0.2006, 0.8921, 0.591], ["Y", 0.0339, 0.7531, 0.3874], ["In", 0.9726, 0.3195, 0.393], ["In", 0.2799, 0.0215, 0.1655], ["Y", 0.9483, 0.5809, 0.9126], ["Y", 0.3355, 0.7391, 0.2028], ["O", 0.7532, 0.5278, 0.6068], ["O", 0.0638, 0.1873, 0.4731]]}, "structure_after_r2scan": {"lattice_angstrom": [[11.808, -0.2, 0.041], [-0.2, 11.656, -0.21], [0.041, -0.21, 11.747]], "sites_fractional": [["Y", 0.8788, 0.2092, 0.8793], ["In", 0.3806, 0.8887, 0.9319], ["In", 0.2227, 0.1351, 0.8128], ["In", 0.9956, 0.0274, 0.3521], ["In", 0.6379, 0.6823, 0.9411], ["O", 0.5012, 0.9129, 0.7856], ["O", 0.1995, 0.0847, 0.6302], ["O", 0.1205, 0.0393, 0.2141], ["In", 0.0643, 0.8136, 0.1081], ["Y", 0.4573, 0.7335, 0.6977], ["O", 0.6072, 0.8442, 0.3537], ["O", 0.9937, 0.5508, 0.3465], ["In", 0.6482, 0.3922, 0.3005], ["O", 0.6867, 0.0054, 0.1384], ["O", 0.1402, 0.7352, 0.2465], ["O", 0.54, 0.2624, 0.9563], ["O", 0.3457, 0.1749, 0.2283], ["O", 0.4968, 0.6616, 0.1997], ["O", 0.6166, 0.0922, 0.6824], ["In", 0.0607, 0.1828, 0.1401], ["O", 0.2127, 0.4062, 0.5712], ["In", 0.6805, 0.4008, 0.9965], ["In", 0.7942, 0.6249, 0.1664], ["In", 0.4505, 0.886, 0.4295], ["O", 0.8908, 0.6588, 0.7619], ["O", 0.8964, 0.7132, 0.5246], ["Y", 0.5671, 0.4906, 0.5909], ["O", 0.3384, 0.7312, 0.8398], ["O", 0.3695, 0.8729, 0.5966], ["In", 0.8098, 0.3752, 0.6792], ["O", 0.7493, 0.0546, 0.9052], ["In", 0.4428, 0.0319, 0.6643], ["In", 0.7476, 0.1628, 0.2333], ["O", 0.3616, 0.3872, 0.1335], ["O", 0.8079, 0.3664, 0.3685], ["O", 0.3815, 0.5709, 0.622], ["O", 0.4404, 0.0499, 0.0343], ["In", 0.0697, 0.9196, 0.8709], ["O", 0.6595, 0.1259, 0.3876], ["In", 0.5641, 0.2558, 0.7672], ["O", 0.5382, 0.4753, 0.4042], ["In", 0.0262, 0.6973, 0.6642], ["O", 0.4356, 0.0559, 0.4834], ["In", 0.0666, 0.4142, 0.6804], ["In", 0.5609, 0.6526, 0.3676], ["O", 0.3805, 0.7187, 0.4038], ["O", 0.7583, 0.2347, 0.0634], ["O", 0.3, 0.4707, 0.9028], ["O", 0.5763, 0.2432, 0.2211], ["In", 0.3965, 0.2301, 0.0562], ["In", 0.7306, 0.1465, 0.5491], ["O", 0.66, 0.3079, 0.5976], ["O", 0.9724, 0.9406, 0.0279], ["O", 0.699, 0.4724, 0.1616], ["O", 0.0523, 0.8763, 0.6947], ["O", 0.94, 0.3981, 0.8062], ["In", 0.575, 0.8501, 0.173], ["Y", 0.9941, 0.0631, 0.6214], ["O", 0.2495, 0.8658, 0.0779], ["O", 0.0269, 0.0867, 0.814], ["O", 0.9229, 0.1669, 0.2654], ["O", 0.1561, 0.7107, 0.5374], ["O", 0.2311, 0.2, 0.9932], ["O", 0.1199, 0.5742, 0.7546], ["O", 0.0869, 0.9299, 0.4662], ["Y", 0.775, 0.8472, 0.442], ["O", 0.8641, 0.1899, 0.6742], ["O", 0.2522, 0.5268, 0.3205], ["In", 0.7476, 0.6999, 0.6743], ["In", 0.3184, 0.4365, 0.7292], ["In", 0.1566, 0.3555, 0.9482], ["O", 0.2684, 0.6192, 0.0866], ["O", 0.4801, 0.3928, 0.7164], ["O", 0.5108, 0.804, 0.0125], ["O", 0.0068, 0.2636, 0.0047], ["O", 0.6019, 0.6484, 0.7648], ["O", 0.5545, 0.5219, 0.9654], ["In", 0.2293, 0.2253, 0.5291], ["In", 0.4836, 0.1666, 0.356], ["In", 0.2756, 0.5855, 0.4857], ["In", 0.7985, 0.9114, 0.0192], ["O", 0.743, 0.8187, 0.8734], ["O", 0.7776, 0.5645, 0.976], ["O", 0.8594, 0.0277, 0.4859], ["Y", 0.1021, 0.5423, 0.1924], ["O", 0.4117, 0.916, 0.2557], ["O", 0.7474, 0.6457, 0.3432], ["O", 0.9158, 0.8642, 0.3107], ["O", 0.0758, 0.7481, 0.9309], ["O", 0.0866, 0.5026, 0.0051], ["O", 0.3628, 0.2829, 0.4315], ["O", 0.587, 0.6895, 0.5443], ["In", 0.6776, 0.9486, 0.7742], ["In", 0.8479, 0.539, 0.4497], ["In", 0.4184, 0.5365, 0.0614], ["In", 0.2894, 0.3529, 0.2892], ["O", 0.9502, 0.4106, 0.5481], ["O", 0.9607, 0.656, 0.1174], ["O", 0.2427, 0.9632, 0.8455], ["O", 0.1773, 0.306, 0.7715], ["O", 0.7238, 0.3199, 0.8353], ["O", 0.7415, 0.8728, 0.6276], ["O", 0.1095, 0.3339, 0.2481], ["In", 0.2132, 0.6321, 0.9126], ["In", 0.6189, 0.1172, 0.0168], ["O", 0.7224, 0.7707, 0.1052], ["O", 0.3944, 0.1696, 0.7602], ["In", 0.1995, 0.8962, 0.5926], ["Y", 0.0319, 0.7484, 0.3927], ["In", 0.98, 0.3223, 0.3829], ["In", 0.295, 0.0147, 0.1668], ["Y", 0.9463, 0.581, 0.9149], ["Y", 0.3244, 0.7382, 0.2203], ["O", 0.7524, 0.5266, 0.6018], ["O", 0.0623, 0.1879, 0.469]]}, "run_times": ["r²SCAN and HSE06 on the channel's crystal in our DFT code (4 atoms): 11 s on 16 vCPUs (Intel Xeon).", "melt, quench and vibrations of the glass with PET-MAD, 6 runs (115 atoms): 1,136 to 2,572 s each on 4 vCPUs (AMD EPYC, Intel Xeon).", "r²SCAN relaxation of the glass in our DFT code, 6 runs (115 atoms): 101 to 477 s each on 16 vCPUs (AMD EPYC, Intel Xeon).", "levels of the glass in our DFT code, once with HSE06 and twice with dielectric-dependent PBE0, 6 runs (115 atoms): 324 to 679 s each on 16 vCPUs (AMD EPYC, Intel Xeon).", "melt and quench of the insulator on the channel with PET-MAD, 10 runs (302 atoms): 774 to 1,730 s each on 16 vCPUs (AMD EPYC, Intel Xeon).", "r²SCAN relaxation of the stack in our DFT code, 10 runs (392 atoms): 399 to 1,588 s each on 16 vCPUs (AMD EPYC, Intel Xeon)."]}